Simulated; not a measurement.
{"formula": "Fe(N2H5)2(SO4)2", "space_group": "P-1", "property": "electric field gradients and quadrupole couplings", "method": {"name": "r²SCAN+U+rVV10 (U = 2.5 eV on Fe)", "program": "dft", "known_error": "In our tests on 74 crystals, none a known magnet or with a U, 83 quadrupole couplings lay typically 10% from the measured ones, but small ones can be far off, and in four salts with nearly degenerate d orbitals Fe's Mössbauer splittings were mostly 1.6 to 3 times too large."}, "notes": ["The gradients are for atoms at rest. Vzz is the tensor's principal value of largest size. A coupling is the size of eQVzz/h, for the isotope's tabulated quadrupole moment Q (Stone, IAEA, INDC(NDS)-0833, 2021). A site's number counts its element's sites in the structure's order.", "The gradients are those of the magnetic state, whose order, uneven filling of the orbitals or slight distortion can give a site a gradient or an asymmetry that the structure's symmetry forbids. Where it makes a site's atoms differ, the largest is given. An NQR line leaves out the hyperfine field of that order, which would split it.", "Our tests had no ²H, and no ¹⁴N in a molecule. Where water or a CH₃, NH₃ or NH₄ group turns, a measured coupling is an average, and can be far smaller.", "The remaining notes are on the crystal's structure and ground state.", "In our tests on oxides, the gap in r²SCAN with a U missed measured ones by 0.5 eV on average, and was about as often too wide as too narrow.", "r²SCAN+U+rVV10 can choose the wrong magnetic order, or give one to a crystal that really has none."], "caution": "Some of these results are doubtful; see the notes after them.", "values": {"sites": {"Fe": {"Vzz_1e21_V_per_m2": 20.9, "asymmetry": 0.31}, "N1": {"Vzz_1e21_V_per_m2": 10.6, "asymmetry": 0.85, "Vzz_axis": "towards a neighbouring N", "isotope": "14N", "quadrupole_coupling_size_MHz": 5.25, "highest_NQR_line_MHz": 5.05}, "N2": {"Vzz_1e21_V_per_m2": 6.32, "asymmetry": 0.14, "Vzz_axis": "towards a neighbouring N", "isotope": "14N", "quadrupole_coupling_size_MHz": 3.12, "highest_NQR_line_MHz": 2.45}, "H1": {"Vzz_1e21_V_per_m2": 2.95, "asymmetry": 0.15, "isotope": "2H", "quadrupole_coupling_size_MHz": 0.204, "highest_NQR_line_MHz": 0.16}, "H2": {"Vzz_1e21_V_per_m2": 3.28, "asymmetry": 0.14, "isotope": "2H", "quadrupole_coupling_size_MHz": 0.226, "highest_NQR_line_MHz": 0.178}, "H3": {"Vzz_1e21_V_per_m2": 3.05, "asymmetry": 0.08, "isotope": "2H", "quadrupole_coupling_size_MHz": 0.211, "highest_NQR_line_MHz": 0.162}, "H4": {"Vzz_1e21_V_per_m2": 2.39, "asymmetry": 0.06, "isotope": "2H", "quadrupole_coupling_size_MHz": 0.165, "highest_NQR_line_MHz": 0.126}, "H5": {"Vzz_1e21_V_per_m2": 2.58, "asymmetry": 0.04, "isotope": "2H", "quadrupole_coupling_size_MHz": 0.179, "highest_NQR_line_MHz": 0.136}, "S": {"Vzz_1e21_V_per_m2": 0.77, "asymmetry": 0.69, "isotope": "33S", "quadrupole_coupling_size_MHz": 1.3, "highest_NQR_line_MHz": 0.699}, "O1": {"Vzz_1e21_V_per_m2": 13.8, "asymmetry": 0.14, "isotope": "17O", "quadrupole_coupling_size_MHz": 8.57, "highest_NQR_line_MHz": 2.56}, "O2": {"Vzz_1e21_V_per_m2": 13.3, "asymmetry": 0.15, "isotope": "17O", "quadrupole_coupling_size_MHz": 8.26, "highest_NQR_line_MHz": 2.47}, "O3": {"Vzz_1e21_V_per_m2": 13.4, "asymmetry": 0.08, "isotope": "17O", "quadrupole_coupling_size_MHz": 8.31, "highest_NQR_line_MHz": 2.49}, "O4": {"Vzz_1e21_V_per_m2": 14.2, "asymmetry": 0.1, "isotope": "17O", "quadrupole_coupling_size_MHz": 8.79, "highest_NQR_line_MHz": 2.63}}}, "structure": {"cell": {"a": 5.353, "b": 5.735, "c": 7.339, "alpha": 93.1, "beta": 105.19, "gamma": 99.14}, "sites": [["Fe", "1a", 0, 0, 0], ["N", "2i", 0.0661, 0.8288, 0.2617], ["N", "2i", 0.2573, 0.6737, 0.2873], ["H", "2i", 0.1053, 0.274, 0.7304], ["H", "2i", 0.1271, 0.9434, 0.3826], ["H", "2i", 0.2064, 0.5451, 0.1752], ["H", "2i", 0.2751, 0.5969, 0.4144], ["H", "2i", 0.4351, 0.7776, 0.2903], ["S", "2i", 0.3656, 0.7455, 0.7799], ["O", "2i", 0.178, 0.7244, 0.8984], ["O", "2i", 0.3052, 0.5267, 0.6477], ["O", "2i", 0.3411, 0.9534, 0.6708], ["O", "2i", 0.3618, 0.2338, 0.095]], "relaxed_in": "r²SCAN+U+rVV10 (U = 2.5 eV on Fe)", "starting_structure": "a measured one from the Crystallography Open Database"}, "ground_state": {"method": "r²SCAN+U+rVV10", "program": "dft", "energy_above_hull_meV_per_atom": 88, "magnetic_order": "antiferromagnetic"}, "notes_on_the_results": {"notes": ["By Löwdin's projections, N1's p orbital along the axis of Vzz holds 1.01 electrons, and the two across it 1.54 each on average; N2's p orbital along the axis of Vzz holds 1.11 electrons, and the two across it 1.43 each on average. These counts move charge from anions to cations, so they compare only between sites with like neighbours, and to about 0.03 electron. In our tests such counts followed large changes of a gradient, but not always those of about 10%.", "Where the asymmetry is near 1, Vzz's sign and axis say little.", "The remaining notes are on the crystal's structure and ground state.", "One compound that might be among its lowest competing phases, Fe₇S₈ (from the Materials Project, space group P3_121, with 45 atoms in its primitive cell), went uncalculated, so the energy above the hull may be too low.", "The electrons with a U may settle in several states, and this is the lowest that a search found in this cell."]}, "run_times": {"this_property": ["r²SCAN+U+rVV10 single point with electric field gradients (50 atoms, 96 k-points, spin-polarised): 49 s on 16 vCPUs (AMD EPYC).", "r²SCAN+U+rVV10 single point (50 atoms, 96 k-points, spin-polarised): 68 s on 16 vCPUs (AMD EPYC).", "Together these used 31 vCPU-minutes."]}}